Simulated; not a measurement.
{"formula": "Sb", "space_group": "R-3m", "property": "the elastic constants, and the bulk, shear and Young's moduli", "method": {"name": "small strains, starting from the crystal as relaxed in rVV10", "program": "VASP 6.6.1", "run_in": "rVV10", "as_run": ["VASP strained the relaxed crystal, in rVV10."], "by_quantity": ["bulk modulus: rVV10, Hill's mean"], "in_general": "The cell is strained slightly along each independent direction, its atoms are relaxed, and the elastic constants are read from the stresses, in the ground state's own method and magnetic order. The moduli are Hill's means for a dense polycrystal at 0 K. They say how a perfect crystal gives at first, and nothing of when it yields or breaks. Our DFT code, VASP or ABINIT gives the forces and stresses, and our own scripts fit the constants to them. Outside our DFT code they also relax the atoms, and they correct VASP's stress for its cutoff."}, "notes": ["VASP strained the relaxed crystal, in rVV10."], "caution": "Some of these results are doubtful; see the notes after them.", "values": {"bulk_modulus_in_GPa": 35, "shear_modulus_in_GPa": 23, "Young's_modulus_in_GPa": 56}, "structure": {"cell": {"a": 4.425, "c": 11.678}, "sites": [["Sb", "6c", 0, 0, 0.2317]], "relaxed_in": "rVV10", "starting_structure": "a measured one from the Crystallography Open Database"}, "notes_on_the_results": {"notes": ["Elastic constants in GPa (atoms relaxed under strains of about 1%, x along a and y in the plane of a and b): C₁₁ = 86.3, C₁₂ = 22.6, C₁₃ = 21.4, C₃₃ = 38.0, C₄₄ = 26.1, C₁₄ = −15.7.", "A polycrystal, by Hill's mean: bulk modulus 35.2 GPa, shear modulus 22.6 GPa, Young's modulus 55.8 GPa, Poisson's ratio 0.24. The crystal is so anisotropic that the mean is only a rough guide, since Reuss's and Voigt's bounds put the shear modulus between 18.6 and 26.5 GPa."]}, "run_times": {"this_calculation": ["The learned potential PET-OMat, finite-difference Hessian to precondition DFT's relaxation, 4 runs (2 atoms): 8 s each on 4 vCPUs (Intel Xeon), summing to 32 s.", "VASP, rVV10 relaxation in a fixed cell for the elastic constants, 4 runs (2 atoms, 19×19×19 k-mesh): from 5.3 min to 11 min (both of those: 3 steps) on 16 vCPUs, summing to 31 min.", "Together these used 8.2 vCPU-hours."]}}